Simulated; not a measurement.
{"formula": "HfCr3Ge2", "space_group": "P6_3/mmc", "property": "optical response and colour of a metal", "method": {"name": "r²SCAN", "program": "dft", "known_error": "In our tests on 21 metals, its reflectance near 633 nm missed the measured one by 4 percentage points in the median, but by 19 to 28 in copper, TiN and AuAl₂, and in an earlier test by 38 in VN."}, "notes": ["The spectrum is that of independent particles, without local fields or spin–orbit coupling. The free electrons' damping isn't calculated, but taken as 0.1 eV. The transitions between bands are smeared by 0.1 eV, and their lifetimes, which would smooth peaks and dips, are left out.", "A reflectance is a flat surface's at normal incidence, and the colour is that of its mirror reflection in daylight. They and ε are means over polarisations. The film is free-standing and has that mean ε, and the sunlight is AM1.5G. The sphere is far smaller than the wavelength, and a value for a range is a mean over photon energy.", "These are the figures of the magnetic order that is given, and can change much with that order. The plasma energy and colour can be far off if the moments are false.", "The lowest plasmon is taken as the first energy at which ε₁ rises through zero with an ε₂ under 2, or under 5 if that zero is sharp. The strongest peak of energy loss can lie far higher. Over 8 eV ε₁ often grazes zero, so the plasmon can be many eV wide, and another zero could have counted. Its energy hasn't been tested against measurement.", "The remaining notes are on the crystal's structure and ground state.", "r²SCAN puts the magnetic metals Cr, Fe and Co too low in energy beside many of their compounds, so one that has been made can seem unstable, most of all where that element is among its competing phases.", "r²SCAN can give a metal moments that are too large, or that the real one lacks, and can choose the wrong order.", "r²SCAN's large moments on Cr made several metals' volumes over 5% too large in our tests."], "structure": {"cell": {"a": 4.103, "c": 12.675}, "sites": [["Hf", "2b", 0, 0, 0.25], ["Cr", "2a", 0, 0, 0], ["Cr", "4f", "1/3", "2/3", 0.0718], ["Ge", "4f", "1/3", "2/3", 0.6314]], "relaxed_in": "r²SCAN", "starting_structure": "a guess, made by putting other elements into a known structure and scaling its cell"}, "values": {"unscreened_plasma_energy_of_free_electrons_eV": 1.82, "polarisation_of_plasmon_and_onset": "none, as they are those of the mean ε", "lowest_plasmon_eV": 18.83, "interband_onset_eV": null, "reflectance_percent": {"450 nm": 50, "550 nm": 54, "633 nm": 54, "650 nm": 54}, "permittivity_at_633_nm": {"ε1": 9.2, "ε2": 27}, "interband_ε2": {"0.5 eV": 30, "0.75 eV": 28, "1 eV": 33, "1.25 eV": 33, "1.5 eV": 25, "2 eV": 27, "3 eV": 18, "5 eV": 9.4}, "colour_CIELAB": {"L*": 78, "a*": 1, "b*": 2, "C*": 3}, "sunlight_absorbed_by_an_opaque_piece_percent": 46, "daylight_through_a_10_nm_film_percent": 19, "width_of_hyperbolic_range_eV": 0.0, "absorption_of_a_small_sphere_in_water_um2_per_um3": {"400 to 700 nm": 11, "700 to 1350 nm": 3.8}, "mean_interband_ε2_from_800_to_2500_nm": 30}, "ground_state": {"method": "r²SCAN", "program": "dft", "energy_above_hull_meV_per_atom": 102, "magnetic_order": "ferrimagnetic"}, "notes_on_the_results": {"notes": ["The free electrons' plasma energy is 1.82 eV (1.8 across c and 1.9 along c). The mean ε₁ first rises through zero at 0.28 eV, but with an ε₂ of 60 that is too damped to count as a plasmon. The lowest zero that is sharp, or has little loss, is the plasmon at 18.83 eV. By axis, the lowest plasmons are: none under 8 eV (a zero at 0.29 eV is too damped) across c and 7.56 eV (a zero at 0.27 eV is too damped) along c.", "Up to 8 eV, the mean ε₂ of the transitions between bands has a local peak of 33 at 1.0 eV. It is already over 1 at 0.3 eV, the lowest energy that is looked at, so no onset is given. A clear window, in which it stays under 1 just above the plasmon, is looked for only where the plasmon lies under 5 eV.", "At 633 nm, depending on the polarisation, it reflects 56% across c and 51% along c, a contrast of 5 points.", "The absorption of a small sphere of it in water has no strong, clear peak between 0.5 and 5 eV, but rises to 55 μm² per μm³ by 5 eV. The sphere's plasmon needs ε₁ near −3.5 and a small ε₂.", "From 3.28 eV to 3.72 eV, ε₁ is negative for one polarisation and positive for another, and that is the widest of several such stretches. But to count as hyperbolic it has to be larger in size than ε₂ in both, and no such range is 0.05 eV wide. Within that stretch it comes nearest at 3.40 eV, where ε is 0.88 + 14i across c and −2.2 + 17i along c."]}, "run_times": {"this_property": ["r²SCAN single point with independent-particle optics (12 atoms, 576 k-points, 195 bands, k·p interpolation between the k-points, spin-polarised): 1.9 min on 16 vCPUs (Intel Xeon)."]}}